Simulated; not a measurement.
{"formula": "PtRh2Te2", "space_group": "Ibam", "property": "Bader charges", "method": {"name": "r²SCAN, with Bader's analysis of the density", "program": "our DFT code", "known_error": "In our tests on over 100 crystals, our DFT code's and VASP's mean charges of an element differed by 0.01 e in the median, and by about 0.3 e at most, in perchlorates, where our DFT code's match a calculation with all the electrons."}, "notes": ["A Bader charge is not an oxidation state: in a salt it's usually smaller, and in an alloy it also counts how the atoms share the space.", "Our own script averages the atoms' charges, and gives any maximum of the density on a bond between two like atoms of a non-metal or metalloid to those atoms.", "Electrons between the atoms, as in an electride, count as an atom's unless the density has a maximum there.", "The values leave out spin–orbit coupling."], "values": {"mean_charges_e": {"Pt": -0.46, "Rh": -0.16, "Te": 0.39}, "mean_basin_volumes_Å3": {"Pt": 18.5, "Rh": 17.3, "Te": 20.5}}, "structure": {"cell": {"a": 6.567, "b": 10.808, "c": 5.299}, "sites": [["Pt", "4a", 0, 0, 0.25], ["Rh", "8j", 0.1292, 0.3893, 0], ["Te", "8j", 0.249, 0.652, 0]], "relaxed_in": "r²SCAN", "starting_structure": "a calculated one from the Alexandria database"}, "ground_state": {"method": "r²SCAN", "program": "our DFT code", "energy_above_hull_meV_per_atom": 67, "magnetic_order": "none"}, "run_times": {"this_property": ["Our DFT code, r²SCAN single point with Bader charges (10 atoms, 576 k-points): 46 s on 4 vCPUs (AMD EPYC)."]}}